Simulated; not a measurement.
{"formula": "TiGeO4", "space_group": "Cmmm", "property": "point defect", "of": {"defect": "Ti vacancy"}, "method": {"name": "HSE06 supercell at one k-point, with the atoms held where r²SCAN left them after a search in PBEsol, and corrected for its size", "program": "VASP 6.6.1, with our DFT code for the band gap and the permittivities, and pydefect 0.10.1 for the correction", "known_error": "This sort of defect wasn't checked systematically, but donors' levels deeper than 0.1 eV were 0.3 eV from measured ones on average, and anion vacancies' 0.5 eV."}, "notes": ["Charges from +2 to −4 were calculated, in a supercell of 78 atoms whose images lie 9.5 Å apart. There, at one mean-value k-point, away from Γ, VASP relaxed 39 defect structures with PBEsol, and then, with r²SCAN, the best at each charge that the defect held. A relaxation stops, often at its first step in the second functional, once it is predicted to gain under 4 meV more in the first or 8 meV in the second, and that gain is counted. One that runs out of steps may have up to 50 meV left. The size correction (after Kumagai and Oba) uses a static permittivity of 23 to 109 by axis.", "The remaining notes are on the crystal's structure and ground state.", "The gap in r²SCAN is typically 20 to 30% too narrow, by our tests."], "caution": "Some of these results are doubtful; see the notes after them.", "structure": {"cell": {"a": 6.384, "b": 6.42, "c": 2.894}, "sites": [["Ti", "2a", 0, 0, 0], ["Ge", "2c", 0.5, 0, 0.5], ["O", "4h", 0.2002, 0, 0.5], ["O", "4i", 0, 0.3098, 0]], "relaxed_in": "r²SCAN", "starting_structure": "a calculated one, made by putting other elements into a structure from the Materials Project or the Crystallography Open Database and relaxing it with the learned potential PET-OMat"}, "values": {"stable_charges": null, "transition_levels": null}, "ground_state": {"method": "r²SCAN", "program": "our DFT code", "energy_above_hull_meV_per_atom": 15, "magnetic_order": "none"}, "notes_on_the_results": {"notes": ["VASP then ran HSE06 on eight of the defect's structures and on the perfect cell, with the atoms held. Those are the states that were stable in r²SCAN or might become so, and the hybrid hasn't tested any other charge. The valence-band top is the perfect cell's highest level, moved by r²SCAN's step from its k-point to the true top, and the gap of 2.9 eV is HSE06's by our DFT code.", "Its levels in HSE06 aren't settled, since not every run finished soundly.", "Counting from the valence-band top, the study from r²SCAN's energies, in the same gap, has (+2/+1) at 0.24 eV; (+1/0) at 0.95 eV; (0/−4) at 1.18 eV.", "These further numbers aren't settled. By HSE06's own states, at +2, +1, 0, −1, −2, −3 and −4, (+1/0) lies 0.69 eV above the valence-band top, the metastable (−3/−4) lies 1.11 eV above the valence-band top and (0/−4) lies 1.29 eV above the valence-band top."]}, "run_times": {"this_property": ["Our DFT code, r²SCAN single point (6 atoms, 144 k-points): 5 s on 4 vCPUs (Intel Xeon 6975P-C).", "Our DFT code, HSE06 single point with band energies (6 atoms, 200 k-points, bands at 1 k-point): 20 s on 16 vCPUs (Intel Xeon).", "Our DFT code, r²SCAN single point with band energies (6 atoms, 432 k-points, bands at 4 k-points): 5 s on 4 vCPUs (AMD EPYC 9R45).", "Our DFT code, r²SCAN DFPT Γ-point phonons, permittivity and Born charges with their ground state (6 atoms, 252 k-points, further k-points of its own for the field's response): 43 s on 4 vCPUs (Intel Xeon 6975P-C).", "Our DFT code, r²SCAN DFPT Γ-point phonons with their ground state (6 atoms, 1,000 k-points): 91 s on 4 vCPUs (Intel Xeon Platinum 8488C).", "pydefect, finite-size charge corrections, 44 runs: 2 to 5 s each on 4 vCPUs, summing to 2.3 min.", "Its runs, timed or not, include those on the perfect crystal, and the semilocal search for the defect's structures."]}}